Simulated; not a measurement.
{"formula": "HgSe", "space_group": "F-43m", "property": "relaxed structure and ground state", "method": {"name": "AM05", "program": "VASP 6.6.1", "in_general": "The crystal is relaxed with density functional theory in VASP, a plane-wave PAW code, using AM05, a GGA functional, with spin. DFT starts from a learned potential's guess (PET-MAD or PET-OMat) where that lies near the starting structure, and from the starting structure too where the guess goes far. A few collinear magnetic orders are tried wherever a moment survives, and the relaxation keeps the starting symmetry unless such an order lowers it. All this is at 0 K, for perfectly ordered crystals, without zero-point energy, spin–orbit coupling, a Hubbard U or long-range dispersion forces. VASP gives the energies, forces and stresses, and our own optimiser moves the atoms and the cell, with the stress corrected for the finite cutoff."}, "values": {"volume_Å3_per_atom": 29.18, "density_g_per_cm3": 7.95, "formation_energy_eV_per_atom": -0.236, "band_gap_eV": 0.0, "magnetic_order": "none"}, "structure": {"cell": {"a": 6.158}, "sites": [["Hg", "4a", 0, 0, 0], ["Se", "4c", 0.25, 0.25, 0.25]], "relaxed_in": "AM05", "starting_structure": "a measured one from the Crystallography Open Database", "before_relaxation": {"space_group": "F-43m", "cell": {"a": 6.072}, "sites": [["Hg", "4a", 0, 0, 0], ["Se", "4c", 0.25, 0.25, 0.25]]}}, "measured": ["Measured at an unlisted temperature: a = 6.084 Å (Earley, American Mineralogist 35, 337, 1950; COD 9000047). The relaxed volume is 3.7% larger.", "The calculation began from the structure of COD 1538962 (Inorganic Materials (USSR) 25, 198, 1989)."], "notes_on_the_results": {"notes": ["Relaxed HgSe: space group F-43m, 2 atoms in the primitive cell, 29.18 Å³ per atom, 7.95 g/cm³", "Neighbours: Hg has 4 Se at 2.67 Å [HgSe₄ tetrahedron]. Se has 4 Hg at 2.67 Å.", "Formation energy: −0.236 eV per atom, from solid Hg (space group R-3m) and trigonal Se (space group P3_121).", "Magnetism: no moments. No lower state came from starting with parallel spins.", "Band gap (AM05): none, or under 0.05 eV, as the valence and conduction bands touch or nearly do. The density of states at the Fermi level, averaged over about 0.1 eV, is under 0.02 per eV per atom."]}, "run_times": {"this_calculation": ["VASP, AM05 single point, 3 runs (2 atoms, light settings): from 9 s (5×5×5 k-mesh, spin-polarised) to 13 s (9×9×9 k-mesh, spin-polarised) on 16 vCPUs (AMD EPYC), summing to 34 s.", "The learned potential PET-OMat, finite-difference Hessian to precondition DFT's relaxation, 2 runs (2 atoms): 8 to 9 s each on 4 vCPUs (AMD EPYC).", "VASP, AM05 relaxation, 2 runs (2 atoms): 30 s (9×9×9 k-mesh, 2 steps) and 48 s (12×12×12 k-mesh, 3 steps) on 16 vCPUs (AMD EPYC).", "VASP, AM05 single point with band energies (2 atoms, 9×9×9 k-mesh, bands at 302 k-points): 25 s on 16 vCPUs (Intel Xeon).", "Together these used 38 vCPU-minutes."]}}